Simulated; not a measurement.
{"formula": "C20H16F2Ge", "space_group": "Cc", "property": "Bader charges", "method": {"name": "r²SCAN+rVV10, with Bader's analysis of the density", "program": "our DFT code", "known_error": "In our tests on over 100 crystals, our DFT code's and VASP's mean charges of an element differed by 0.01 e in the median, and by about 0.3 e at most, in perchlorates, where our DFT code's match a calculation with all the electrons."}, "notes": ["Sites are numbered by element in the order of the structure's list, and are given only where an element's atoms differ by 0.05 e or more.", "A Bader charge is not an oxidation state: in a salt it's usually smaller, and in an alloy it also counts how the atoms share the space.", "Our own script averages the atoms' charges, and gives any maximum of the density on a bond between two like atoms of a non-metal or metalloid to those atoms.", "The remaining notes are on the crystal's structure and ground state.", "In a crystal of molecules, the gap in r²SCAN+rVV10 was typically 35 to 45% narrower than by G₀W₀ in our tests."], "values": {"mean_charges_e": {"Ge": 1.6, "C": -0.06, "H": 0.06, "F": -0.69}, "charges_of_unlike_sites_e": {"C1": -0.05, "C2": -0.04, "C3": -0.05, "C4": -0.04, "C5": -0.41, "C6": -0.04, "C7": -0.4, "C8": -0.04, "C9": -0.05, "C10": 0.52, "C11": -0.05, "C12": -0.05, "C13": -0.04, "C14": -0.04, "C15": -0.05, "C16": -0.39, "C17": -0.04, "C18": 0.21, "C19": -0.05, "C20": -0.05, "H1": 0.07, "H2": 0.05, "H3": 0.05, "H4": 0.06, "H5": 0.12, "H6": 0.05, "H7": 0.04, "H8": 0.04, "H9": 0.04, "H10": 0.05, "H11": 0.06, "H12": 0.05, "H13": 0.05, "H14": 0.06, "H15": 0.07, "H16": 0.05}, "mean_basin_volumes_Å3": {"Ge": 11.9, "C": 12.0, "H": 6.8, "F": 16.2}}, "structure": {"cell": {"a": 9.995, "b": 28.742, "c": 7.167, "beta": 128.65}, "sites": [["Ge", "4a", 0.0026, 0.139, 0.004], ["C", "4a", 0.0283, 0.0757, 0.3437], ["C", "4a", 0.1054, 0.3929, 0.7812], ["C", "4a", 0.1026, 0.4414, 0.7803], ["C", "4a", 0.1106, 0.0433, 0.5286], ["C", "4a", 0.1173, 0.0974, 0.2758], ["C", "4a", 0.1561, 0.1715, 0.791], ["C", "4a", 0.1678, 0.172, 0.9957], ["C", "4a", 0.2221, 0.3691, 0.9942], ["C", "4a", 0.2159, 0.466, 0.9916], ["C", "4a", 0.2227, 0.3144, 0.4707], ["C", "4a", 0.2643, 0.1992, 0.7782], ["C", "4a", 0.2819, 0.0323, 0.6462], ["C", "4a", 0.2938, 0.1994, 0.1904], ["C", "4a", 0.2905, 0.0872, 0.4003], ["C", "4a", 0.3324, 0.4421, 0.2044], ["C", "4a", 0.3367, 0.3936, 0.2075], ["C", "4a", 0.3727, 0.055, 0.5854], ["C", "4a", 0.3803, 0.313, 0.5387], ["C", "4a", 0.384, 0.2278, 0.9692], ["C", "4a", 0.4013, 0.2272, 0.1774], ["H", "4a", 0.016, 0.3738, 0.6162], ["H", "4a", 0.0107, 0.4597, 0.6145], ["H", "4a", 0.0418, 0.0269, 0.5823], ["H", "4a", 0.0609, 0.1499, 0.6395], ["H", "4a", 0.1605, 0.287, 0.4947], ["H", "4a", 0.2225, 0.3313, 0.9937], ["H", "4a", 0.2146, 0.5038, 0.9922], ["H", "4a", 0.2535, 0.1988, 0.6179], ["H", "4a", 0.3076, 0.1996, 0.3532], ["H", "4a", 0.3431, 0.0059, 0.7842], ["H", "4a", 0.3624, 0.1042, 0.3527], ["H", "4a", 0.421, 0.4614, 0.3686], ["H", "4a", 0.3944, 0.4161, 0.753], ["H", "4a", 0.4635, 0.2509, 0.9565], ["H", "4a", 0.4976, 0.2486, 0.3283], ["H", "4a", 0.5073, 0.0475, 0.6793], ["F", "4a", 0.1248, 0.3524, 0.3611], ["F", "4a", 0.4697, 0.2728, 0.6491]], "relaxed_in": "r²SCAN+rVV10", "starting_structure": "a measured one from the Crystallography Open Database"}, "ground_state": {"method": "r²SCAN+rVV10", "program": "our DFT code", "energy_above_hull_meV_per_atom": 251, "magnetic_order": "none"}, "notes_on_the_results": {"notes": ["The basins leave out 2% of the cell, where the density is under 0.001 electrons per bohr³.", "The remaining notes are on the crystal's structure and ground state.", "Its volume ends 5% smaller than in the measured structure from which it began. The calculation leaves out thermal and zero-point expansion."]}, "run_times": {"this_property": ["Our DFT code, r²SCAN+rVV10 single point with Bader charges (78 atoms, 60 k-points): 96 s on 16 vCPUs (Intel Xeon)."]}}